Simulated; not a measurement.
{"formula": "SrCu2Si", "space_group": "R-3m", "property": "band gap", "method": {"name": "HSE06, without phonons or spin–orbit coupling", "program": "dft", "known_error": "In our tests HSE06 closed several narrow gaps, of up to 0.3 eV, and an optical one of 0.75 eV. A zero can also be false where the real crystal has a lower symmetry."}, "structure": {"cell": {"a": 4.131, "c": 15.863}, "sites": [["Sr", "3a", 0, 0, 0], ["Cu", "6c", 0, 0, 0.1894], ["Si", "3b", 0, 0, 0.5]], "relaxed_in": "r²SCAN", "starting_structure": "a calculated one from the Alexandria database"}, "values": {"band_gap_eV": 0.0}, "ground_state": {"method": "r²SCAN", "program": "dft", "energy_above_hull_meV_per_atom": 6, "band_gap_eV": 0.0, "magnetic_order": "none"}, "run_times": {"this_property": ["HSE06 single point with band energies (4 atoms, 196 k-points, bands at 6 k-points): 42 s on 16 vCPUs (AMD EPYC)."]}}